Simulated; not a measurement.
{"formula": "GeO2", "space_group": "Pbcn", "property": "doping limits", "method": {"name": "r²SCAN supercells of the charged native defects, at one k-point, corrected for their size, and set against HSE06's band edges", "program": "VASP 6.6.1, with our DFT code for the band edges and the permittivity, and pydefect 0.10.1 for the correction", "known_error": "Where two crystals' limits differed by 0.75 eV or more, the one with the lower value had reached the higher measured carrier density in 26 of 26 p-type pairs, mostly against three oxides, and 36 of 47 n-type ones, and in wide gaps the limits can be too hopeful by 0.7 eV or more."}, "notes": ["The limits are from vacancies of Ge and O; interstitial Ge and O; the antisites O on Ge and Ge on O. Net charges are in brackets, with any spin. With its electrons paired, each is taken at its usual charges, or, if it has none, at growing charges of both signs, up to one that is too great for it, and beyond 4 only as far as its ions' full charges lead. Unpaired electrons are tried where one of those states has a level for them. A listed state needn't be the defect's stable one anywhere in the gap, and at a high charge may include carriers that the host traps beside it. The supercell has 96 atoms, and its images lie 10.1 Å apart. There, at one mean-value k-point, away from Γ, VASP relaxed 42 defect structures with PBEsol, and then, with r²SCAN, each defect's best at each charge that it held. A relaxation stops, often at its first step in the second functional, once it is predicted to gain under 4 meV more in the first or 8 meV in the second, and that gain is counted. One that runs out of steps may have up to 50 meV left. The size correction (after Kumagai and Oba) uses a static permittivity of 12.0 to 13.7 by axis.", "A limit is the Fermi level at which the first of these native defects costs nothing, and says nothing of whether a dopant dissolves or is shallow.", "The remaining notes are on the crystal's structure and ground state.", "The gap in r²SCAN is typically 20 to 30% too narrow, by our tests."], "caution": "Some of these results are doubtful; see the notes after them.", "values": {"host_band_gap_eV": 3.98, "p_type_limit_above_valence_band_eV": 0.89, "n_type_limit_below_conduction_band_eV": -1.24, "growth_for_these_limits": "the best for each doping"}, "structure": {"cell": {"a": 4.31, "b": 5.326, "c": 4.771}, "sites": [["Ge", "4c", 0, 0.1578, 0.25], ["O", "8d", 0.2319, 0.1133, 0.5794]], "relaxed_in": "r²SCAN", "starting_structure": "a calculated one from the Materials Project"}, "ground_state": {"method": "r²SCAN", "program": "our DFT code", "energy_above_hull_meV_per_atom": 36, "magnetic_order": "none"}, "notes_on_the_results": {"notes": ["Aligned by the mean electrostatic potential, HSE06's valence-band top lies 0.88 eV below r²SCAN's, and its conduction-band bottom 0.31 eV above r²SCAN's, whose gap is 2.79 eV with the supercell's settings. The chemical potentials are bounded by the crystal's competing phases, calculated in our DFT code with r²SCAN at 0 K, and by O₂ at 1000 K and 1 bar, with free energies from CODATA and the NIST-JANAF tables. Any lower form of its own formula is ignored.", "p-type limit: 0.89 eV, counted from the valence-band top into the gap. With the Fermi level there, the O vacancy (2+) costs nothing. This is in the growth that favours p-type doping most, with chemical potentials, counted from the elements at 0 K, of −3.14 eV for Ge and −1.10 eV for O, in equilibrium with O₂ gas at 1000 K and 1 bar.", "In that growth, with the Fermi level at the valence-band top, the formation energies, in the order in which the donors would pin it, are −1.78 eV for the O vacancy (2+), −2.74 eV for interstitial Ge (4+), −1.33 eV for Ge on O (6+), −0.43 eV for Ge on O (5+, spin 1/2), −0.19 eV for Ge on O (4+), 0.86 eV for interstitial Ge (3+, spin 1/2), 2.34 eV for Ge on O (3+, spin 1/2), 1.04 eV for the O vacancy (+, spin 1/2), 4.65 eV for Ge on O (2+), 4.71 eV for interstitial Ge (2+) and 8.97 eV for O on Ge (+, spin 3/2). Around the O vacancy (2+), its 3 nearest Ge (at first 1.87 to 1.94 Å away) move about 0.25 Å outwards.", "n-type limit: −1.24 eV, counted from the conduction-band bottom into the gap, and so inside the band. Only with the Fermi level there would the Ge vacancy (4−) cost nothing. This is in the growth that favours n-type doping most, with chemical potentials, counted from the elements at 0 K, of 0.00 eV for Ge and −2.67 eV for O, in equilibrium with elemental Ge.", "In that growth, with the Fermi level at the conduction-band bottom, the formation energies, in the order in which the acceptors would pin it, are 4.94 eV for the Ge vacancy (4−), 6.14 eV for the Ge vacancy (3−, spin 1/2), 11.80 eV for O on Ge (4−), 10.74 eV for O on Ge (3−, spin 1/2), 7.86 eV for interstitial O (2−), 11.59 eV for O on Ge (2−), 7.84 eV for interstitial O (−, spin 1/2) and 12.70 eV for O on Ge (−, spin 1/2). Where a defect costs more at a greater charge, by these energies it never takes that charge with the Fermi level in the gap. Around the Ge vacancy (4−), its 6 nearest O (at first 1.87 to 1.94 Å away) move about 0.1 Å outwards.", "HSE06 often falls short in a gap this wide. DD-RSH-CAM, a hybrid whose exact exchange follows the crystal's screening in r²SCAN, puts the band edges 5.2 eV apart, by our DFT code and without spin–orbit coupling. In oxides that is often 0.5 eV or more too wide. With its edges in place of HSE06's, the same defects would give a p-type limit of 1.87 eV and an n-type limit of −0.94 eV. In our tests on four oxides and nitrides, published n-type limits lay within about 0.2 eV of DD-RSH-CAM's, and three p-type ones between the two hybrids'.", "O on Ge (2+) is left out, since it doesn't hold that charge here, and takes electrons from the valence band or from distant atoms. O on Ge (6−), O on Ge (5−), Ge on O (2−) and Ge on O (−) are left out, since each doesn't hold that charge here, and gives electrons to the conduction band or to distant atoms. Whether a defect holds a charge was tested only in PBEsol or r²SCAN, so a state that is left out might be held with the Fermi level between r²SCAN's band edge and HSE06's. The n-type limit lies beyond r²SCAN's own band edge, so such a state could pin the Fermi level sooner. A hole or an electron in a wide orbital that is made of a band's own states is taken to move with that band's edge from r²SCAN to HSE06. The formation energies above include that change, which is 0.62 eV for interstitial Ge (2+) and 0.31 eV for interstitial Ge (3+, spin 1/2). Far inside a band, a charge state that wasn't calculated can form first. So may one that the defect doesn't hold at the band's edge. Such a limit can therefore be too hopeful, by up to about 1 eV.", "The remaining notes are on the crystal's structure and ground state.", "The crystal lies 36 meV per atom above another structure of this formula, one from the Materials Project in space group P4_2/mnm."]}, "run_times": {"this_property": ["Our DFT code, r²SCAN single point (12 atoms, 96 k-points): 5 s on 4 vCPUs (AMD EPYC).", "Our DFT code, HSE06 single point (12 atoms, 108 k-points): 21 s on 16 vCPUs (AMD EPYC).", "Our DFT code, r²SCAN single point with band energies (12 atoms, 216 k-points, bands at 4 k-points): 8 s on 4 vCPUs (AMD EPYC).", "Our DFT code, r²SCAN DFPT Γ-point phonons, permittivity and Born charges with their ground state (12 atoms, 150 k-points, further k-points of its own for the field's response): 25 s on 16 vCPUs (AMD EPYC).", "pydefect, finite-size charge corrections, 62 runs: 2 to 4 s each on 4 vCPUs, summing to 2.7 min.", "Our DFT code, r²SCAN DFPT permittivity and Born charges with their ground state (12 atoms, 150 k-points, further k-points of its own for the field's response): 17 s on 16 vCPUs (AMD EPYC).", "Our DFT code, RPA@r²SCAN dielectric matrix at one q-point with its ground state (12 atoms, 4 k-points, 983 empty bands, 150 eV screening cutoff): 16 s on 16 vCPUs (AMD EPYC).", "Our DFT code, DD-RSH-CAM single point (12 atoms, 108 k-points): 31 s on 16 vCPUs (AMD EPYC).", "Its runs, timed or not, include those on the perfect crystal, and any on an element, but not those behind its hull of competing phases."]}}